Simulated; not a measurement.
{"material": "amorphous Si₆₆Al₁₇B₁₇ oxynitride with 54% N", "family": "silicate glasses and oxynitrides", "design": {"base": "Si", "second": "Al", "second_percent": 17, "third": "B", "third_percent": 17, "fourth": null, "fourth_percent": 0, "nitrogen": 54}, "nominal_atomic_percent": {"Al": 6.96, "B": 6.96, "N": 31.88, "O": 27.15, "Si": 27.04}, "method": "One cell of this glass, which learned potentials quenched from the melt and DFT then relaxed. One cell's values scatter about the glass's. Springs kept the hot anions from pairing. So fast a quench leaves more disorder than a real glass has, and the composition may really crystallise or unmix. VASP then calculated the cells in r²SCAN+rVV10 at one k-point, without spin. A cell counts as relaxed if no force is over 0.15 eV/Å. A learned potential proposes how the ions follow a strain or a field, and directions in which it slides are pinned. That can leave one cell's modulus a fifth too high. The moduli are Voigt's averages, an upper bound. Neighbours are counted within 1.32 times the cation's usual distance to its three nearest anions, and their means are over the cations. The mean bond length averages each kind of bond's median. The formation energy is from the elements' crystals and molecules, whose runs had their own cutoff and k-meshes, with no correction. The electrons' responses are plain r²SCAN's. The spectrum is of independent electrons on a finer mesh, with the empty bands raised by HSE06's shift. Tauc's line is fitted where α is 30,000 to 200,000 per cm, and no gap is given where it ends well below the cells' lowest transitions. The index is at 633 nm, from ε∞ in a finite field, with that spectrum's dispersion.", "check_against_measurements": {"summary": "Against measurements on dense films and bulk glasses of oxides and oxynitrides, this method's mean error, and its root-mean-square error in a change, were: density 1% low and 5% (45 cases); Young's modulus 18% low and 21% (29 cases); index 1% high and 3% (34 cases); dielectric constant κ 3% low and 37% (76 cases); Tauc gap 13% low and 23% (31 cases, and 1 with no value). Over amorphous materials of all sorts, they were 1% high and 2% for 50 bond lengths, and 1% high and 13% for 53 coordination numbers. No formation energy or thermal conductivity was compared.", "properties": {"density": {"bar": "met", "least_change_taken_as_resolved": "12%"}, "Young's modulus": {"bar": "missed, with an error in a change of 21% (23% among films), against a bar of 11% and 64% for predicting no change", "least_change_taken_as_resolved": "26%"}, "refractive index": {"bar": "missed, with an error in a change of 4.1% among films, against a bar of 3.5% and 19% for predicting no change", "least_change_taken_as_resolved": "7%"}, "dielectric constant κ": {"bar": "missed, with an error in a change of 37% (45% among films), against a bar of 15% and 90% for predicting no change", "least_change_taken_as_resolved": "45%"}, "Tauc gap": {"bar": "missed, with an error in a change of 23%, against a bar of 9% and 39% for predicting no change", "least_change_taken_as_resolved": "26%"}, "mean bond length": {"bar": "missed, with an error in a change of 2.7% among films, against a bar of 2% and 22% for predicting no change", "least_change_taken_as_resolved": "4%"}, "mean coordination number": {"bar": "missed, with an error in a change of 13% (15% among films), against a bar of 10% and 69% for predicting no change", "least_change_taken_as_resolved": "17%"}}}, "caution": "Some of these results are doubtful; see the notes after them.", "atoms_in_the_cell": {"Al": 7, "B": 7, "N": 32, "O": 27, "Si": 27}, "density_g_per_cm3": 2.759, "youngs_modulus_gpa": 146.511, "mean_coordination": 3.854, "mean_bond_length_angstrom": 1.684, "formation_energy_ev_per_atom": -1.837, "static_dielectric_constant": 7.382, "refractive_index": 1.807, "tauc_gap_ev": 4.912, "bulk_modulus_gpa": 101.525, "shear_modulus_gpa": 58.163, "electronic_dielectric_constant": 3.195, "hse06_gap_between_levels_at_gamma_ev": 4.764, "failures": [], "structure_from_the_learned_potential": {"cubic_cell_side_angstrom": 10.495, "positions_angstrom": {"Al": [[6.929, 1.869, 5.677], [9.837, 2.286, 4.33], [7.274, 10.168, 2.307], [3.405, 3.753, 8.355], [6.135, 4.951, 5.992], [1.792, 0.474, 5.901], [5.195, 4.48, 0.773]], "B": [[6.526, 7.473, 6.401], [0.009, 4.806, 5.321], [2.395, 8.573, 0.355], [1.674, 7.444, 8.947], [4.588, 6.799, 2.21], [3.189, 6.235, 0.18], [9.713, 10.295, 1.157]], "N": [[1.607, 6.47, 7.879], [7.259, 8.642, 6.851], [9.557, 2.315, 8.424], [3.78, 0.657, 2.755], [0.311, 3.86, 4.301], [6.222, 0.707, 6.865], [2.0, 9.597, 0.998], [5.902, 6.885, 2.765], [4.27, 6.054, 1.053], [9.532, 10.002, 7.51], [10.302, 4.973, 9.365], [6.569, 6.279, 7.149], [9.392, 8.675, 4.934], [7.774, 4.719, 8.858], [3.707, 7.608, 3.126], [1.051, 0.501, 9.2], [7.096, 1.263, 1.307], [6.337, 2.218, 9.176], [8.96, 2.573, 2.739], [9.386, 9.567, 10.457], [0.661, 7.941, 3.329], [8.704, 1.694, 5.602], [6.836, 4.403, 1.76], [0.732, 1.603, 6.721], [6.934, 10.043, 9.348], [1.775, 3.21, 9.001], [0.68, 3.78, 1.287], [2.617, 7.45, 10.093], [0.896, 0.468, 4.1], [9.275, 6.972, 7.522], [0.063, 0.982, 1.154], [6.148, 3.36, 6.891]], "O": [[8.794, 3.096, 0.327], [2.572, 1.7, 0.629], [4.421, 9.436, 5.096], [5.949, 9.643, 3.429], [4.631, 2.945, 1.283], [8.515, 6.506, 3.066], [3.533, 4.816, 6.915], [5.887, 7.409, 5.202], [0.716, 8.383, 8.974], [10.069, 6.063, 5.046], [3.231, 1.15, 5.051], [4.792, 9.37, 7.838], [9.252, 9.916, 2.507], [6.827, 4.876, 4.43], [7.155, 8.856, 1.228], [7.614, 7.387, 9.595], [2.321, 9.527, 6.661], [2.196, 6.446, 5.147], [0.092, 4.581, 6.681], [4.835, 0.498, 0.21], [2.299, 2.833, 3.136], [1.901, 5.596, 2.781], [5.871, 1.543, 4.331], [3.879, 2.123, 7.846], [3.849, 7.393, 6.779], [4.996, 4.423, 9.307], [2.575, 5.099, 10.234]], "Si": [[9.096, 3.728, 9.262], [10.459, 9.51, 3.756], [6.355, 0.908, 10.266], [7.614, 2.872, 1.734], [9.676, 7.178, 3.998], [0.84, 2.003, 8.363], [7.77, 8.859, 10.265], [5.259, 8.104, 3.864], [1.287, 4.103, 2.908], [9.547, 1.263, 6.992], [7.063, 5.651, 2.99], [1.186, 4.274, 10.173], [4.045, 1.468, 1.25], [6.384, 3.817, 8.613], [1.515, 0.553, 0.333], [5.435, 1.904, 7.684], [10.386, 9.768, 9.002], [10.006, 2.549, 1.406], [6.379, 9.797, 7.751], [2.77, 6.214, 6.648], [3.813, 8.983, 6.622], [8.976, 8.579, 6.654], [4.771, 0.37, 4.147], [2.147, 7.003, 3.6], [2.431, 1.3, 3.582], [7.82, 6.398, 8.315], [0.04, 5.793, 7.807]]}}, "structure_relaxed_by_dft": {"cubic_cell_side_angstrom": 10.463, "positions_angstrom": {"Al": [[6.898, 1.955, 5.653], [9.847, 2.236, 4.335], [7.258, 10.126, 2.32], [3.436, 3.755, 8.325], [5.73, 4.952, 6.057], [1.776, 0.501, 5.867], [5.199, 4.467, 0.795]], "B": [[6.426, 7.415, 6.413], [0.051, 4.759, 5.296], [2.457, 8.546, 0.281], [1.694, 7.394, 8.855], [4.611, 6.821, 2.162], [3.229, 6.229, 0.127], [9.682, 10.254, 1.14]], "N": [[1.615, 6.382, 7.798], [7.189, 8.586, 6.823], [9.53, 2.298, 8.423], [3.776, 0.65, 2.747], [0.334, 3.827, 4.274], [6.236, 0.719, 6.817], [2.006, 9.533, 0.95], [5.905, 6.884, 2.77], [4.301, 6.067, 1.013], [9.475, 9.956, 7.491], [10.277, 4.956, 9.331], [6.462, 6.234, 7.171], [9.368, 8.643, 4.932], [7.748, 4.691, 8.847], [3.707, 7.647, 3.049], [1.069, 0.475, 9.145], [7.075, 1.243, 1.322], [6.314, 2.194, 9.157], [8.955, 2.543, 2.75], [9.375, 9.502, 10.422], [0.666, 7.941, 3.307], [8.667, 1.688, 5.583], [6.814, 4.376, 1.821], [0.703, 1.603, 6.689], [6.931, 10.003, 9.316], [1.789, 3.213, 8.934], [0.69, 3.765, 1.266], [2.674, 7.428, 9.967], [0.876, 0.504, 4.073], [9.209, 6.916, 7.456], [0.073, 0.961, 1.137], [6.104, 3.342, 6.889]], "O": [[8.761, 3.089, 0.35], [2.559, 1.689, 0.634], [4.382, 9.436, 5.108], [5.951, 9.618, 3.468], [4.634, 2.925, 1.26], [8.471, 6.378, 3.259], [3.747, 4.873, 6.788], [5.732, 7.351, 5.235], [0.707, 8.302, 8.891], [10.284, 6.078, 5.044], [3.216, 1.179, 5.036], [4.744, 9.472, 7.85], [9.203, 9.892, 2.507], [6.545, 4.847, 4.504], [7.127, 8.821, 1.233], [7.601, 7.343, 9.568], [2.265, 9.516, 6.63], [2.362, 6.477, 5.079], [0.019, 4.504, 6.656], [4.815, 0.477, 0.195], [2.339, 2.859, 3.119], [1.911, 5.6, 2.75], [5.852, 1.58, 4.306], [3.85, 2.117, 7.784], [3.825, 7.45, 6.909], [4.977, 4.402, 9.281], [2.596, 5.084, 10.186]], "Si": [[9.066, 3.71, 9.254], [10.412, 9.493, 3.742], [6.346, 0.886, 10.246], [7.59, 2.846, 1.775], [9.683, 7.14, 4.038], [0.847, 1.99, 8.326], [7.75, 8.812, 10.238], [5.232, 8.079, 3.86], [1.299, 4.107, 2.877], [9.486, 1.253, 6.982], [6.974, 5.594, 3.091], [1.201, 4.267, 10.123], [4.038, 1.451, 1.238], [6.369, 3.789, 8.578], [1.526, 0.526, 0.31], [5.414, 1.877, 7.659], [10.363, 9.705, 8.957], [9.987, 2.529, 1.408], [6.366, 9.785, 7.716], [2.826, 6.244, 6.6], [3.779, 9.028, 6.646], [8.909, 8.535, 6.638], [4.764, 0.388, 4.155], [2.167, 7.026, 3.533], [2.434, 1.318, 3.555], [7.754, 6.355, 8.279], [0.013, 5.745, 7.75]]}}, "notes_on_the_results": {"known_limit": "Over the 6 cells of amorphous Si₆₆Al₁₇B₁₇ oxynitride with 54% N, 4 of the 42 B atoms have only two neighbours. The learned potential's fast quench often leaves such atoms, so boron's coordination here, and the properties that depend on it, needn't be a real glass's."}, "run_times": ["melt and quench on the learned potential PET-MAD-S 1.6 (with VASP's single points, to correct its pressure), 6 runs (100 to 103 atoms): 5,134 to 7,216 s each on 4 vCPUs (AMD EPYC, Intel Xeon).", "r²SCAN+rVV10 relaxation in VASP, 6 runs (100 to 103 atoms): 331 to 563 s each on 16 vCPUs (AMD EPYC).", "r²SCAN response to a field in VASP, 4 runs (100 atoms): 683 to 970 s each on 16 vCPUs (AMD EPYC).", "r²SCAN+rVV10 force constants in VASP, 4 runs (100 atoms): 319 to 556 s each on 16 vCPUs (AMD EPYC, Intel Xeon).", "r²SCAN+rVV10 elastic constants in VASP, 6 runs (100 to 103 atoms): 364 to 591 s each on 16 vCPUs (AMD EPYC, Intel Xeon).", "HSE06 levels in VASP, 4 runs (100 atoms): 80 to 156 s each on 16 vCPUs (AMD EPYC, Intel Xeon).", "r²SCAN optical spectrum in VASP, 4 runs (100 atoms): 317 to 513 s each on 16 vCPUs (AMD EPYC, Intel Xeon)."]}